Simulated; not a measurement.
{"formula": "AgPdRhF6", "space_group": "P4_2nm", "property": "Bader charges", "method": {"name": "r²SCAN, with Bader's analysis of the density", "program": "our DFT code", "known_error": "In our tests on over 100 crystals, our DFT code's and VASP's mean charges of an element differed by 0.01 e in the median, and by about 0.3 e at most, in perchlorates, where our DFT code's match a calculation with all the electrons."}, "notes": ["A Bader charge is not an oxidation state: in a salt it's usually smaller, and in an alloy it also counts how the atoms share the space.", "Our own script averages the atoms' charges, and gives any maximum of the density on a bond between two like atoms of a non-metal or metalloid to those atoms.", "The remaining notes are on the crystal's structure and ground state.", "r²SCAN can choose the wrong magnetic order, or give one to a crystal that really has none."], "caution": "The crystal's structure or ground state is in some doubt; see the notes after the results.", "values": {"mean_charges_e": {"Ag": 0.89, "Pd": 1.31, "Rh": 1.67, "F": -0.65}, "mean_basin_volumes_Å3": {"Ag": 17.9, "Pd": 16.0, "Rh": 12.4, "F": 13.5}}, "structure": {"cell": {"a": 5.005, "c": 10.162}, "sites": [["Ag", "2a", 0, 0, 0], ["Pd", "2a", 0, 0, 0.3292], ["Rh", "2a", 0, 0, 0.6656], ["F", "4c", 0.1763, 0.1763, 0.5123], ["F", "4c", 0.1914, 0.1914, 0.8109], ["F", "4c", 0.2184, 0.2184, 0.1719]], "relaxed_in": "r²SCAN", "starting_structure": "a calculated one from the Alexandria database"}, "ground_state": {"method": "r²SCAN", "program": "our DFT code", "energy_above_hull_meV_per_atom": 41, "magnetic_order": "antiferromagnetic"}, "notes_on_the_results": {"notes": ["The remaining notes are on the crystal's structure and ground state.", "Without a U, the gap in r²SCAN of a compound with moments on an open d shell can be several times too narrow."]}, "run_times": {"this_property": ["Our DFT code, r²SCAN single point with Bader charges (36 atoms, 72 k-points, spin-polarised): 2.8 min on 16 vCPUs (AMD EPYC)."]}}